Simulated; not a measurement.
{"material": "HfO2 with Dy on 18.8% of the cation sites and compensating vacancies on 4.69% of the O sites, stress-free", "series": ["HfO2 with 6 X on cation sites and 3 anion vacancies, in a cell of 32 formula units, stress-free: the element X changes", "Fluorite oxides with 6 Dy on cation sites and 3 anion vacancies, in a cell of 32 formula units, stress-free: the host changes", "HfO2 with 2n Dy on cation sites and n anion vacancies, in a cell of 32 formula units, stress-free: the number n changes"], "method": "Plane-wave PAW DFT in our DFT code, with static nuclei, in a neutral periodic cell of 32 formula units, Hf26Dy6O61. Structures were searched with the learned potential PET-MAD, which also proposed the steps, and relaxed on r²SCAN+rVV10's forces at the k-point (¼, ¼, ¼). Values in r²SCAN, PBEsol and LDA are each relaxed again in that functional, on its own lattice, and HSE06's are single points on the r²SCAN+rVV10 structures. Energies, gaps and charges are taken on four k-points that include Γ, after a search for lower electronic states, which also tries spin in the main method, and in the others if the gap is narrow. A gap is between the last filled and the first empty level there, a defect's included. The smooth cutoff is centred at 570 eV, or 510 eV in HSE06. The cell's edges are free and its angles held. The polar phase's long axis is a, its polar and spacer layers alternate along b, and its polar axis is c. Space groups are those of the pure oxides. The starting state was tested for a plateau by relaxing its atoms further, towards 0.001 eV/Å, and then its cell if they moved, and any fall of over 0.5 meV per formula unit was kept. The reversed states and any minimum on a route weren't tested so. The cations are in one fixed quasi-random arrangement. The 4f shell of Dy is held in the core. Coordinations are Hoppe's effective ones, with their weighted bond lengths. The dopants' and vacancies' sites aren't searched again in the reversed state, so it can differ in energy.", "known_errors": ["The checks against measurements give mean differences, for r²SCAN+rVV10 unless another method is named. Our marks were set beforehand. A value's is in brackets, and changes between compositions or stresses have to be within 50% of their size, with 80% going the right way.", "The polarisation by the tetragonal route, against spontaneous ones inferred from Y-doped HfO2 films: 12% off on 3 values (mark 20%). This met our marks.", "That polarisation, against √3 times the remanent one of (111) HfO2 films with Ce, Y or Zr: 2.1 times as large on 5 values (mark 20%); the changes are 46% off; 2 of 2 go the right way. This missed our marks. A remanent value counts only the part of a film that is polar and switches.", "The steepest slope of a uniform reversal's energy against its polarisation, on the route where it's least, against the coercive fields along c of (111) HfO2 films with Ce, Y or Zr: 7.7 times as large on 5 values (mark 50%). This missed our marks. Films switch by nuclei and moving walls.", "Barriers have no measured values. Other dopants weren't checked, nor the effects of vacancies or strain.", "VASP's r²SCAN+rVV10 differs by 4% on 22 barriers (of 74 meV per formula unit on average).", "In undoped crystals, on 24 barriers (of 106 meV per formula unit on average), the differences from the RPA are 5% for r²SCAN+rVV10, 7% for r²SCAN, 5% for PBEsol, 9% for LDA and 12% for HSE06.", "The free path is searched twice, the second time harder, and the lower sound one is kept. ", "Our DFT code warns that the Berry phases' mesh is coarse, but 2×2×4 k-points changed 15 polarisations by 0.3% at most.", "Another quasi-random arrangement of the dopants changed 48 uniform barriers by 11% on average, and 37 meV per formula unit at most."], "doubts": ["Some of these results are doubtful; see the notes after them."], "starting_state": {"r²SCAN+rVV10": {"a_b_c_A": [5.213, 5.1, 5.124], "volume_per_cation_site_A3": 34.06, "by_element": {"Dy": {"coordination": 7.0, "bond_A": 2.312, "bader_charge_e": 2.21}, "Hf": {"coordination": 6.5, "bond_A": 2.127, "bader_charge_e": 2.72}, "O": {"coordination": 3.4, "bond_A": 2.15, "bader_charge_e": -1.38}}, "mean_anion_shifts_from_fluorite_A": {"tetragonal_along_a": 0.239, "polar_along_c": 0.17, "antipolar_along_c": 0.171}}, "gap_eV": {"r²SCAN+rVV10": 4.37, "HSE06": 5.52}}, "uniform_reversal": {"by the tetragonal structure": {"motion": "The threefold oxygens go back through their fluorite sites, and the same layers end polar.", "no_band_to_a_reversed_state": "In r²SCAN+rVV10 the reversed state relaxed to a structure nearer to the tetragonal phase. It ended 0.37 Å rms from the pure tetragonal phase, with 5 atoms over 0.7 Å from its sites, and 23% of the way to the antipolar phase."}, "with the layers changing roles": {"motion": "The spacer layers turn polar as the polar ones turn into spacers. Halfway is the Pbcn structure, or the tetragonal one where the antipolar shift vanishes.", "no_band_to_a_reversed_state": "In r²SCAN+rVV10 the reversed state relaxed to a structure nearer to the tetragonal phase. It ended 0.34 Å rms from the pure tetragonal phase, with 4 atoms over 0.7 Å from its sites, and 32% of the way to the polar phase."}, "across the cation planes": {"motion": "The threefold oxygens go on through a plane of cations, by the Pbcm structure. That moves charge the opposite way to the other two routes.", "no_band_to_a_reversed_state": "In r²SCAN+rVV10 the reversed state relaxed to a structure nearer to the tetragonal phase. It ended 0.41 Å rms from the pure tetragonal phase, with 9 atoms over 0.7 Å from its sites, and 26% of the way to the antipolar phase."}}, "notes_on_the_results": {"doubts": ["The cell that is listed as the polar phase is strongly distorted, and lies 40% of the way to the tetragonal phase. The other energies count from it.", "In LDA, the polar phase relaxed to a structure nearer to the tetragonal phase. It ended 0.34 Å rms from the pure tetragonal phase, with 4 atoms over 0.7 Å from its sites, and 32% of the way to the polar phase."]}, "run_times": ["tighter r²SCAN+rVV10 relaxations of the phases in our DFT code, 12 runs (93 atoms): 57 to 321 s each on 8 vCPUs (AMD EPYC, Intel Xeon).", "one route's r²SCAN+rVV10 relaxations and elastic bands in our DFT code, with starts and steps from PET-MAD, 3 runs (93 atoms): 987 to 2,091 s each on 8 vCPUs (Intel Xeon).", "r²SCAN+rVV10 single points in our DFT code, with a search for lower electronic states and Bader charges (93 atoms): 2,031 s on 8 vCPUs (Intel Xeon).", "the phases, bands and saddle relaxed again in r²SCAN, in our DFT code, with steps from PET-MAD (93 atoms): 249 s on 8 vCPUs (AMD EPYC).", "tighter r²SCAN relaxations of the phases in our DFT code (93 atoms): 538 s on 8 vCPUs (Intel Xeon).", "r²SCAN single points in our DFT code, with a search for lower electronic states (93 atoms): 509 s on 8 vCPUs (Intel Xeon).", "the phases, bands and saddle relaxed again in PBEsol, in our DFT code, with steps from PET-MAD (93 atoms): 229 s on 8 vCPUs (AMD EPYC).", "tighter PBEsol relaxations of the phases in our DFT code (93 atoms): 561 s on 8 vCPUs (Intel Xeon).", "PBEsol single points in our DFT code, with a search for lower electronic states (93 atoms): 475 s on 8 vCPUs (Intel Xeon).", "the phases, bands and saddle relaxed again in LDA, in our DFT code, with steps from PET-MAD (93 atoms): 615 s on 8 vCPUs (Intel Xeon).", "tighter LDA relaxations of the phases in our DFT code (93 atoms): 304 s on 8 vCPUs (Intel Xeon).", "LDA single points in our DFT code, with a search for lower electronic states (93 atoms): 463 s on 8 vCPUs (Intel Xeon).", "HSE06 single points in our DFT code, with a search for lower electronic states (93 atoms): 2,190 s on 16 vCPUs (Intel Xeon).", "r²SCAN+rVV10 single points in our DFT code, with a search for lower electronic states, 2 runs (93 atoms): 297 to 494 s each on 8 vCPUs (AMD EPYC, Intel Xeon)."]}